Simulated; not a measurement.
{"material": "amorphous HfO₂ on SiGe₃", "family": "amorphous insulators on silicon, germanium and other cubic channels", "design": {"channel": "SiGe3", "host": "Hf", "guest": null, "share": 0.4, "nitrogen": 0}, "what": "band alignment of amorphous HfO₂ and SiGe₃(001), as the mean of 10 stacks", "method": "A stack is periodic, with two abrupt interfaces on SiGe₃(001), and has no native oxide, interlayer, hydrogen or fixed charge. The insulator has just enough extra anions to take the electrons of the faces' cut bonds. The channel is an unstrained, ordered cell of eight atoms, and not a random alloy. The insulator was melted and quenched between the faces by the learned potential PET-MAD, with every mass set to 25 u, under restraints that keep the channel whole, its back bonds free of anions, the anions apart and the film unpolarised. Then r²SCAN relaxed it for up to about eight steps at one k-point, with the channel's inner planes held, and lined up the two sides by the potentials at their atoms. The insulator's edges are medians over 6 cells of the glass alone, which PET-MAD quenched and r²SCAN relaxed. They are from PBE0 with 1/ε∞ of exact exchange, in one snapshot of PET-MAD's zero-point and 300 K vibrations. The channel's edges are HSE06's at r²SCAN's lattice, with the valence edge raised as spin–orbit coupling raises r²SCAN's. The code is our DFT code, but for the channel's lattice and spin–orbit shift and the glass's ε∞, which are VASP's. The optical permittivity is from r²SCAN in VASP.", "check_against_measurements": {"summary": "This method failed its check, against internal photoemission from one group on 12 channels and photoemission from seven groups on silicon. Between channels, a change in the insulator's conduction edge over the channel's valence edge was 0.68 eV off (root mean square), where 0.5 was allowed and predicting no change gives 0.70. A change of insulator was 0.69 eV off for electrons, against 0.64, and 0.87 for holes, against 0.92. Without silica, both were about twice as far off as predicting no change. Against internal photoemission, the conduction edges of insulators other than silica lay 0.5 eV too low on silicon, on average, and 0.5 eV too high on germanium. Barriers for holes were 0.7 eV too high on average, and Al₂O₃'s and HfO₂'s on silicon 0.9 to 2.3 eV too high. Nine of the alloy channels weren't compared, SiGe among them. The channel's gap, which the barrier for electrons subtracts, is unchecked, as are the density, the permittivity and the bonds.", "properties": {}}, "caveats": ["The potential feels no long-range field, and it sets where the ions near the interface end up, and so the interface's dipole. Melting eight pairs again in r²SCAN moved their mean barriers by up to 0.7 eV, and the standard errors leave that out.", "A stack has a gap if r²SCAN gives it over 0.3 eV at its one k-point. The others are averaged in, and the mean is unsound if they are the majority.", "By our own rule, a cell is partly crystallised if its cations' strongest Bragg peak is over half a perfect crystal's. Glassy ones have 0.15 to 0.4 of it, and some lie between.", "The hybrid's gaps of these glasses can miss those of real films by about 2 eV either way. Silica's is 9.9 eV against a measured 8.9 (Afanas'ev and Stesmans, 2000)."], "percent_of_stacks_with_a_gap": 100.0, "channel_gap_ev": 0.817, "values": {"electron_barrier_ev": 2.486, "hole_barrier_ev": 2.929, "insulator_gap_ev": 6.232, "density_g_cm3": 8.912, "optical_permittivity": 4.128}, "standard_errors_of_sampling": {"electron_barrier_ev": 0.117, "hole_barrier_ev": 0.135, "insulator_gap_ev": 0.142, "density_g_cm3": 0.178, "optical_permittivity": 0.071}, "standard_deviation_between_stacks_ev": 0.32, "with_the_glass_edges_from": {"r2scan": {"electron_barrier_ev": 1.832, "hole_barrier_ev": 2.003}, "hse06": {"electron_barrier_ev": 2.236, "hole_barrier_ev": 2.708}, "dielectric_dependent_pbe0_at_rest": {"electron_barrier_ev": 2.592, "hole_barrier_ev": 3.017}}, "partly_crystallised_but_counted_with_the_rest": {"stacks": "0 of 10", "cells_of_the_glass": "0 of 6"}, "definitions": "The barrier for holes is the channel's valence edge less the insulator's, and that for electrons is the insulator's conduction edge less the channel's. By our own rule, the glass's valence edge passes over one filled level for every 20 anions, which in oxides usually puts it 0.2 to 0.7 eV under the highest, and with nitrogen can put it further. Its conduction edge passes over up to as many empty levels that are spread over fewer than ten atoms.", "run_times": ["r²SCAN and HSE06 on the channel's crystal in our DFT code (8 atoms): 227 s on 16 vCPUs (AMD EPYC).", "melt, quench and vibrations of the glass with PET-MAD, 6 runs (99 atoms): 858 to 1,550 s each on 4 vCPUs (AMD EPYC, Intel Xeon).", "r²SCAN relaxation of the glass in our DFT code, 6 runs (99 atoms): 121 to 575 s each on 16 vCPUs (AMD EPYC, Intel Xeon).", "levels of the glass in our DFT code, once with HSE06 and twice with dielectric-dependent PBE0, 6 runs (99 atoms): 457 to 883 s each on 16 vCPUs (AMD EPYC, Intel Xeon).", "melt and quench of the insulator on the channel with PET-MAD, 10 runs (221 atoms): 556 to 1,309 s each on 16 vCPUs (AMD EPYC, Intel Xeon).", "r²SCAN relaxation of the stack in our DFT code, 10 runs (221 atoms): 280 to 416 s each on 16 vCPUs (AMD EPYC, Intel Xeon)."]}